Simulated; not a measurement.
{"formula": "CdSiAs2", "space_group": "I-42d", "property": "the gap and the moments in a hybrid functional", "method": {"name": "a hybrid functional, starting from the crystal as relaxed in r²SCAN", "program": "dft", "settings": {"hybrid": "r2SCAN0"}, "run_in": "r²SCAN0", "as_run": ["The DFT code calculated the crystal as relaxed in r²SCAN, with no atom moved, in r²SCAN0, which has 25% exact exchange at every range, with the rest of exchange and correlation from r²SCAN."], "in_general": "Bands and any moments are made self-consistent in the hybrid from the ground state's magnetic order, with atoms held and without spin–orbit coupling. The less a crystal screens, the more exact exchange it needs. In our tests against 125 nonmagnetic solids' measured gaps, HSE06 was mostly nearer where PBE0 gave under 5 eV, which averaged 0.5 too wide. PBE0 was nearer above. Beyond 6.5 eV both fell short. The DFT code gives the levels and the moments, and our own scripts find the band edges among them."}, "notes": ["The DFT code calculated the crystal as relaxed in r²SCAN, with no atom moved, in r²SCAN0, which has 25% exact exchange at every range, with the rest of exchange and correlation from r²SCAN."], "structure": {"cell": {"a": 5.918, "c": 10.937}, "sites": [["Cd", "4a", 0, 0, 0], ["Si", "4b", 0, 0, 0.5], ["As", "8d", 0.2905, 0.25, 0.125]], "relaxed_in": "r²SCAN", "starting_structure": "a calculated one from the Materials Project"}, "values": {"band_gap_by_r²SCAN0_in_eV": 2.29}, "notes_on_the_results": {"notes": ["Band gap (r²SCAN0): 2.29 eV, direct, at Γ. r²SCAN's own gap is 1.09 eV, and direct."]}, "run_times": {"this_calculation": ["r²SCAN0 single point with band energies (8 atoms, 75 k-points, bands at 4 k-points): 28 s on 16 vCPUs (AMD EPYC)."]}}